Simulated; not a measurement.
{"formula": "YPS4", "space_group": "I4_1/acd", "property": "point defect", "of": {"defect": "interstitial S"}, "method": {"name": "r²SCAN supercell at one k-point, searched from several starting structures in PBEsol, corrected for its size, and set against HSE06's band edges", "program": "VASP 6.6.1, with our DFT code for the band edges and the permittivity, and pydefect 0.10.1 for the correction"}, "notes": ["Charges from +2 to −2 were calculated, in a supercell of 48 atoms whose images lie 10.7 Å apart. There, at one mean-value k-point, away from Γ, VASP relaxed 16 defect structures with PBEsol, and then, with r²SCAN, the best at each charge that the defect held. A relaxation stops, often at its first step in the second functional, once it is predicted to gain under 4 meV more in the first or 8 meV in the second, and that gain is counted. One that runs out of steps may have up to 50 meV left. The size correction (after Kumagai and Oba) uses a static permittivity of 10.3 to 11.8 by axis.", "Only its likeliest places were calculated, so a lower one may have been missed. Only the nearest neighbours are listed, so longer bonds may be left out. HSE06 often makes so wide a gap too narrow, by a few tenths of an eV or, in the widest, by over 2 eV, so levels may lie further from one edge or both than is given, and one just inside the true gap may be missed. The edges' error also passes into the formation energies of charged states, and of those with a shallow or localised carrier.", "The remaining notes are on the crystal's structure and ground state.", "The gap in r²SCAN is typically 20 to 30% too narrow, by our tests."], "caution": "Some of these results are doubtful; see the notes after them.", "values": {"host_band_gap_eV": 3.21, "stable_charges": [2, 0, -2], "further_charges_may_be_stable": true, "transition_levels": [{"charges": "+2/0", "above_valence_band_eV": 0.88, "below_conduction_band_eV": 2.33}, {"charges": "0/-2", "above_valence_band_eV": 2.5, "below_conduction_band_eV": 0.7}], "formation_energy_with_fermi_level_at_valence_band_top_eV": {"+2": -0.41, "+1": 0.51, "0": 1.36, "-2": 6.36}, "formation_energy_with_fermi_level_in_mid_gap_eV": 1.36, "growth_for_these_energies": {"favours_the_defect": "most", "chemical_potentials_from_elements_at_0_K_eV": {"S": 0.0}, "in_equilibrium_with": ["elemental S"]}, "opposite_growth": {"chemical_potentials_from_elements_at_0_K_eV": {"S": -0.53}, "in_equilibrium_with": ["elemental P", "solid Y₂S₃ (structure by analogy)"], "adds_to_formation_energy_eV": 0.52}}, "structure": {"origin_choice": 2, "cell": {"a": 10.74, "c": 19.095}, "sites": [["Y", "8a", 0, 0.25, 0.375], ["Y", "8b", 0, 0.25, 0.125], ["P", "16e", 0.0377, 0, 0.25], ["S", "32g", 0.0661, 0.0043, 0.8391], ["S", "32g", 0.0882, 0.1133, 0.0034]], "relaxed_in": "r²SCAN", "starting_structure": "a measured one from the Crystallography Open Database"}, "ground_state": {"method": "r²SCAN", "program": "our DFT code", "energy_above_hull_meV_per_atom": 0, "magnetic_order": "none"}, "notes_on_the_results": {"notes": ["Aligned by the mean electrostatic potential, HSE06's valence-band top lies 0.41 eV below r²SCAN's, and its conduction-band bottom 0.23 eV above r²SCAN's, whose gap is 2.57 eV with the supercell's settings. Unless it is said below, a deep level stays put while those edges move, so its depth changes by that edge's shift.", "The level (+2/0) takes more than one electron at once, but there the charge +1 lies 0.04 eV higher, so near that a negative U isn't shown. The level (0/−2) takes more than one electron at once (negative U), and there the charge −1 lies 0.32 eV higher with its hole self-trapped (and its self-interaction taken out).", "At a charge of −2, it has 1 P at 2.19 Å and 2 Y at 2.66 to 2.79 Å, and one S atom has moved 0.9 Å away from it. At a charge of 0, it has 1 S at 2.07 Å. At a charge of +2, it has 2 S at 2.07 Å.", "The following capture's numbers are only for information, and aren't settled, since one of its two states is never stable. At a charge of −1 the defect can capture an electron from the conduction-band bottom, which frees 1.02 eV. The atoms then move, by 3.6 amu^½ Å in mass-weighted distance, and give 0.68 eV to phonons, so the emission peaks at 0.34 eV. Of that relaxation, 0.15 eV is the correction for the cell's size, mostly for the ions' polarisation beyond it. The motion and its forces are only those within the cell. By the forces that set off that motion, the phonons' mean energy is 35 meV, and so the Huang–Rhys factor is 19. That makes the band 0.36 eV wide at half its height in the cold, and 0.47 eV at 300 K. The two states' parabolas cross 0.04 eV up, which is the classical barrier to capture without light. Any error in HSE06's gap passes into these energies. This capture is at the level (−1/−2), 2.19 eV above the valence-band top and 1.02 eV below the conduction-band bottom. That isn't among the levels above, since the state at a charge of −1 misses being stable by 0.32 eV where it comes nearest. In that state the hole traps itself. It is shared by two S, which close from 2.92 to 2.66 Å and hold 38% of its orbital each.", "With the Fermi level at the valence-band top, the formation energy is 4.18 eV at a charge of −1. By these runs that charge is never stable.", "With the Fermi level less than 0.20 eV above the valence-band top, or less than 0.03 eV below the conduction-band bottom, its energy is below zero, so it would form until it had pushed the Fermi level back.", "The remaining notes are on the crystal's structure and ground state.", "Only estimates put some other structures of this formula higher, so one may still be lower. They rest on stored DFT results in our DFT code's r²SCAN+rVV10, shifted by a fit to the scale of our DFT code's r²SCAN. Only the shift depends on structures that a learned potential relaxed."], "on_the_method": {"known_error": "This sort of defect wasn't checked systematically, but donors' levels deeper than 0.1 eV were 0.4 eV from measured ones on average, and anion vacancies' 0.6 eV; formation energies were 0.5 eV off for Schottky and Frenkel pairs, nearly all in halides, and a like calculation of neutral oxygen vacancies was 0.8 eV off."}}, "run_times": {"this_property": ["Our DFT code, r²SCAN single point (48 atoms, 16 k-points): 24 s on 4 vCPUs (Intel Xeon).", "Our DFT code, HSE06 single point with band energies (48 atoms, 2×2×2 k-mesh, bands at 2 k-points): 3.5 min on 32 vCPUs (Intel Xeon).", "Our DFT code, r²SCAN single point with band energies (48 atoms, 16 k-points, bands at 4 k-points): 15 s on 16 vCPUs (Intel Xeon).", "Our DFT code, r²SCAN DFPT Γ-point phonons, permittivity and Born charges with their ground state (48 atoms, 16 k-points, further k-points of its own for the field's response): 2.5 min on 16 vCPUs (AMD EPYC).", "pydefect, finite-size charge corrections, 22 runs: 2 to 4 s each on 4 vCPUs (AMD EPYC), summing to 63 s.", "Its runs, timed or not, include those on the perfect crystal, and any on an element, but not those behind its hull of competing phases."]}}